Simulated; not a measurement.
{"formula": "La2CoC", "space_group": "Immm", "property": "altermagnetism and spin splitting", "method": {"name": "r²SCAN+rVV10", "program": "dft", "known_error": "Its classing of a given order agreed with a second analysis for all 137 antiferromagnets in our tests, so it is as sure as the calculated order and structure."}, "notes": ["The remaining notes are on the crystal's structure and ground state.", "r²SCAN puts the magnetic metals Cr, Fe and Co too low in energy beside many of their compounds, so one that has been made can seem unstable, most of all where that element is among its competing phases.", "r²SCAN+rVV10 can give a metal moments that are too large, or that the real one lacks, and can choose the wrong order."], "structure": {"cell": {"a": 3.621, "b": 3.766, "c": 14.248}, "sites": [["La", "4i", 0, 0, 0.3756], ["Co", "2a", 0, 0, 0], ["C", "2b", 0, 0.5, 0.5]], "relaxed_in": "r²SCAN+rVV10", "starting_structure": "a calculated one from the Alexandria database"}, "values": {"is_altermagnet": false, "largest_spin_moment_within_a_sphere_μB": 0.45}, "ground_state": {"method": "r²SCAN+rVV10", "program": "dft", "energy_above_hull_meV_per_atom": 17, "magnetic_order": "antiferromagnetic"}, "notes_on_the_results": {"notes": ["In the calculated order, spins are parallel out to 7.53 Å, and opposed in all of the Co–Co pairs at 7.59 Å and in none at 8.16 Å. The real crystal's pattern can be another.", "It isn't an altermagnet, since a translation takes one spin's atoms to the other's, which makes the two spins' bands the same at every k-point. None of the orders that were searched is one."]}}